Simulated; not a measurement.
{"formula": "HfTiNi2Ge4", "space_group": "P4mm", "property": "Bader charges", "method": {"name": "r²SCAN, with Bader's analysis of the density", "program": "our DFT code", "known_error": "In our tests on over 100 crystals, our DFT code's and VASP's mean charges of an element differed by 0.01 e in the median, and by about 0.3 e at most, in perchlorates, where our DFT code's match a calculation with all the electrons."}, "notes": ["Sites are numbered by element in the order of the structure's list, and are given only where an element's atoms differ by 0.05 e or more.", "A Bader charge is not an oxidation state: in a salt it's usually smaller, and in an alloy it also counts how the atoms share the space.", "Our own script averages the atoms' charges, and gives any maximum of the density on a bond between two like atoms of a non-metal or metalloid to those atoms.", "Electrons between the atoms, as in an electride, count as an atom's unless the density has a maximum there.", "The values leave out spin–orbit coupling."], "caution": "The crystal's structure or ground state is in some doubt; see the notes after the results.", "structure": {"cell": {"a": 3.724, "c": 8.735}, "sites": [["Hf", "1a", 0, 0, 0], ["Ti", "1b", 0.5, 0.5, 0.4828], ["Ni", "2c", 0.5, 0, 0.7333], ["Ge", "1a", 0, 0, 0.5637], ["Ge", "1b", 0.5, 0.5, 0.9018], ["Ge", "2c", 0.5, 0, 0.2493]], "relaxed_in": "r²SCAN", "starting_structure": "a calculated one from the Open Quantum Materials Database"}, "values": {"mean_charges_e": {"Hf": 1.6, "Ti": 1.38, "Ni": -0.3, "Ge": -0.6}, "charges_of_unlike_sites_e": {"Ge1": -0.54, "Ge2": -0.72, "Ge3": -0.56}, "mean_basin_volumes_Å3": {"Hf": 13.8, "Ti": 10.4, "Ni": 12.3, "Ge": 18.1}}, "ground_state": {"method": "r²SCAN", "program": "our DFT code", "energy_above_hull_meV_per_atom": 109, "magnetic_order": "ferromagnetic", "kind_of_order_is_decided_in_this_method": false}, "notes_on_the_results": {"notes": ["The remaining notes are on the crystal's structure and ground state.", "The magnetic order is undecided, since the lowest states are too close to rank with confidence. DFT often gives a metal weak moments that the real one lacks, so this one's may not be real."]}, "run_times": {"this_property": ["Our DFT code, r²SCAN single point with Bader charges (8 atoms, 784 k-points, spin-polarised): 2.8 min on 4 vCPUs (AMD EPYC)."]}}